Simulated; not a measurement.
{"formula": "C30H22", "space_group": "P-1", "property": "band gap under pressure", "method": {"name": "r²SCAN+rVV10, from cells of slightly less and more volume with the shape and atoms relaxed, at 0 K", "program": "dft", "known_error": "In our tests of r²SCAN on nine mostly stiff crystals without moments, the gap's dE/d ln V was on average 1.0 eV from the measured one and its dE/dP 7 meV per GPa, though a soft crystal's error per GPa can be many times that."}, "notes": ["Its molecules, chains or layers are only weakly bound to one another, so the modulus, and any slope per GPa, is rough.", "The remaining notes are on the crystal's structure and ground state.", "In a crystal of molecules, the gap in r²SCAN+rVV10 was typically 35 to 45% narrower than by G₀W₀ in our tests."], "caution": "Some of these results are doubtful; see the notes after them.", "values": {"gap_slope_with_pressure_meV_per_GPa": -98.3, "gap_slope_with_log_volume_eV": 1.0, "least_direct_gap_slope_with_log_volume_eV": 0.95, "hydrostatic_bulk_modulus_GPa": 10.2}, "structure": {"cell": {"a": 5.728, "b": 7.263, "c": 11.744, "alpha": 83.53, "beta": 89.46, "gamma": 82.98}, "sites": [["C", "2i", 0.0044, 0.1117, 0.2563], ["C", "2i", 0.0212, 0.7486, 0.9756], ["C", "2i", 0.0087, 0.0463, 0.3805], ["C", "2i", 0.1632, 0.8656, 0.5526], ["C", "2i", 0.1708, 0.2752, 0.0904], ["C", "2i", 0.1778, 0.9067, 0.4338], ["C", "2i", 0.1882, 0.9114, 0.8106], ["C", "2i", 0.2001, 0.8431, 0.9261], ["C", "2i", 0.1847, 0.2051, 0.2055], ["C", "2i", 0.2464, 0.371, 0.6356], ["C", "2i", 0.2927, 0.4218, 0.7431], ["C", "2i", 0.3158, 0.7425, 0.2636], ["C", "2i", 0.3609, 0.7969, 0.3713], ["C", "2i", 0.4173, 0.2633, 0.5791], ["C", "2i", 0.487, 0.6349, 0.2073], ["H", "2i", 0.0285, 0.6948, 0.0655], ["H", "2i", 0.0753, 0.4143, 0.596], ["H", "2i", 0.144, 0.7832, 0.2249], ["H", "2i", 0.1597, 0.5064, 0.7871], ["H", "2i", 0.2858, 0.754, 0.5951], ["H", "2i", 0.3099, 0.3494, 0.0519], ["H", "2i", 0.3263, 0.9872, 0.772], ["H", "2i", 0.3472, 0.8669, 0.9777], ["H", "2i", 0.3335, 0.2261, 0.257], ["H", "2i", 0.376, 0.222, 0.4964], ["H", "2i", 0.4472, 0.5937, 0.1244]], "relaxed_in": "r²SCAN+rVV10", "starting_structure": "a measured one from the Crystallography Open Database"}, "ground_state": {"method": "r²SCAN+rVV10", "program": "dft", "energy_above_hull_meV_per_atom": 156, "band_gap_eV": 3.18, "magnetic_order": "none"}, "notes_on_the_results": {"notes": ["With 2% less and more volume (steps of 0.02 in ln V), and the shape and atoms relaxed, the pressure changes by +0.22 and −0.18 GPa, which is a bulk modulus of 10.2 GPa. Each 1% of volume changes a by 0.58%, b by 0.30% and c by 0.17%, and the angles too.", "The r²SCAN+rVV10 gap changes by −21 meV when squeezed and by +19 meV when stretched, so dE/d ln V is 1.00 eV and dE/dP is −98.3 meV per GPa.", "The least direct gap changes by −20 meV when squeezed and by +18 meV when stretched, so its dE/d ln V is 0.95 eV and its dE/dP is −93.9 meV per GPa.", "A slope of under 1 eV in the volume is within the method's error, so even its sign is unsure."]}, "run_times": {"this_property": ["r²SCAN+rVV10 relaxation in a fixed cell, 11 runs (52 atoms, 96 k-points): from 16 s (3 steps) to 2.1 min (6 steps) on 16 vCPUs, summing to 11 min.", "r²SCAN+rVV10 single point with band energies, 3 runs (52 atoms, 24 k-points, bands at 36 k-points): 10 to 18 s each on 16 vCPUs (Intel Xeon), summing to 39 s.", "Together these used 3.2 vCPU-hours."]}}